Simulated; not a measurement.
{"formula": "Cu2ZnSnSe4", "space_group": "I-42m", "property": "the optical frequencies, with the atoms that move in each", "method": {"name": "lattice dynamics at Γ, starting from the crystal as relaxed in MS2", "program": "VASP 6.6.1", "run_in": "MS2", "as_run": ["VASP calculated the vibrations at Γ from displacements in MS2, for the relaxed crystal."], "in_general": "The harmonic frequencies at the zone centre of the primitive cell are calculated in the ground state's own method and magnetic order, for a metal or an insulator. They leave out the longitudinal shift, anharmonicity and the rest of the zone, so they can't show that a crystal is stable. Against 15 or more crystals' measurements, r²SCAN's and HSE06's highest frequency was typically 2 or 3% off, more if soft. Our DFT code gives the force constants, or VASP the forces on displaced atoms, from which our own scripts take them. The scripts impose the crystal's symmetry and the acoustic sum rule, and find the modes."}, "notes": ["VASP calculated the vibrations at Γ from displacements in MS2, for the relaxed crystal."], "structure": {"cell": {"a": 5.684, "c": 11.384}, "sites": [["Cu", "4d", 0, 0.5, 0.25], ["Zn", "2a", 0, 0, 0], ["Sn", "2b", 0, 0, 0.5], ["Se", "8i", 0.2386, 0.2386, 0.1355]], "relaxed_in": "MS2", "starting_structure": "a calculated one from the Materials Project"}, "values": {"lowest_optical_vibration_at_Γ_in_cm⁻¹": 54, "highest_vibration_at_Γ_without_the_longitudinal_shift_in_cm⁻¹": 224}, "notes_on_the_results": {"notes": ["Optical vibrations at Γ in cm⁻¹, each with the element that has the largest share of its kinetic energy: 54 (×2, 38% Se), 64 (73% Cu), 75 (35% Sn), 81 (×2, 37% Se), 147 (79% Cu), 151 (×2, 61% Cu), 170 (100% Se), 173 (100% Se), 183 (100% Se), 184 (×2, 48% Se), 195 (×2, 63% Se), 203 (73% Se), 212 (×2, 61% Se), 216 (50% Zn), 224 (60% Se).", "Each element's frequency in cm⁻¹, if one of its atoms moved in every primitive cell, all in step, with the other atoms held, as a root mean square over sites and directions: Cu 132, Zn 148, Sn 149 and Se 164. The root mean square of all the frequencies at Γ, with the three acoustic ones as zero, is 153 cm⁻¹."], "on_the_method": {"caveats": ["This is the stannite ordering. Neutron studies find the kesterite ordering, with Cu and Zn partly mixed."]}}, "run_times": {"this_calculation": ["VASP, MS2 forces in one displaced cell for Γ phonons, 16 runs (8 atoms, 432 k-points): 3.9 to 11 min each on 16 vCPUs, summing to 1.8 h."]}}